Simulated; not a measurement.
{"formula": "V2Cu3Sb4", "space_group": "P6_3/mmc", "property": "electric field gradients and quadrupole couplings", "method": {"name": "r²SCAN", "program": "dft", "known_error": "In our tests on 74 crystals, none a known magnet or with a U, 83 quadrupole couplings lay typically 10% from the measured ones, but small ones can be far off, and in four salts with nearly degenerate d orbitals Fe's Mössbauer splittings were mostly 1.6 to 3 times too large."}, "notes": ["The gradients are for atoms at rest. Vzz is the tensor's principal value of largest size. A coupling is the size of eQVzz/h, for the isotope's tabulated quadrupole moment Q (Stone, IAEA, INDC(NDS)-0833, 2021). A site's number counts its element's sites in the structure's order.", "Spin–orbit coupling is left out, which can move the gradients at and beside Sb. In our tests it moved some heavy elements' by next to nothing, and Bi's in Bi₂Se₃ by over half.", "The gradients are those of the magnetic state, whose order, uneven filling of the orbitals or slight distortion can give a site a gradient or an asymmetry that the structure's symmetry forbids. Where it makes a site's atoms differ, the largest is given. An NQR line leaves out the hyperfine field of that order, which would split it.", "The remaining notes are on the crystal's structure and ground state.", "r²SCAN can give a metal moments that are too large, or that the real one lacks, and can choose the wrong order."], "caution": "Some of these results are doubtful; see the notes after them.", "values": {"sites": {"V1": {"Vzz_1e21_V_per_m2": -3.63, "asymmetry": 0.0, "isotope": "51V", "quadrupole_coupling_size_MHz": 4.56, "highest_NQR_line_MHz": 0.978}, "V2": {"Vzz_1e21_V_per_m2": 0.24, "asymmetry": 0.0, "isotope": "51V", "quadrupole_coupling_size_MHz": 0.307, "highest_NQR_line_MHz": 0.066}, "Cu": {"Vzz_1e21_V_per_m2": -2.51, "asymmetry": 0.3, "Vzz_axis": "towards a neighbouring V", "isotope": "63Cu", "quadrupole_coupling_size_MHz": 13.3, "highest_NQR_line_MHz": 6.76}, "Sb1": {"Vzz_1e21_V_per_m2": -30.6, "asymmetry": 0.0, "isotope": "121Sb", "quadrupole_coupling_size_MHz": 402, "highest_NQR_line_MHz": 121}, "Sb2": {"Vzz_1e21_V_per_m2": -31.2, "asymmetry": 0.9, "isotope": "121Sb", "quadrupole_coupling_size_MHz": 410, "highest_NQR_line_MHz": 110}}}, "structure": {"cell": {"a": 8.548, "c": 5.295}, "sites": [["V", "2a", 0, 0, 0], ["V", "2c", "1/3", "2/3", 0.25], ["Cu", "6g", 0.5, 0, 0], ["Sb", "2d", "1/3", "2/3", 0.75], ["Sb", "6h", 0.1568, 0.3136, 0.25]], "relaxed_in": "r²SCAN", "starting_structure": "a calculated one from the Materials Project"}, "ground_state": {"method": "r²SCAN", "program": "dft", "energy_above_hull_meV_per_atom": 37, "magnetic_order": "antiferromagnetic"}, "notes_on_the_results": {"notes": ["By Löwdin's projections, Cu's d orbitals hold 9.76 electrons, and dxy + dx²−y² − (dxz + dyz)/2 − dz² is +0.03, with z along the axis of Vzz. These counts move charge from anions to cations, so they compare only between sites with like neighbours, and to about 0.03 electron. A positive imbalance makes Vzz more positive, but uneven p orbitals, which aren't counted, often outweigh it.", "At V1, V2, Sb1 and Sb2, a coarser mesh of k-points may change the gradient by up to a quarter, or by 0.04 × 10²¹ V/m² where it is small.", "Where the asymmetry is near 1, Vzz's sign and axis say little."]}, "run_times": {"this_property": ["r²SCAN single point with electric field gradients, 2 runs (18 atoms, spin-polarised): 2.3 min (360 k-points) and 3.1 min (768 k-points) on 16 vCPUs (AMD EPYC).", "r²SCAN single point (18 atoms, 360 k-points, spin-polarised): 2.7 min on 16 vCPUs (AMD EPYC).", "Together these used 2.2 vCPU-hours."]}}